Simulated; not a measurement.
{"formula": "C34H18O20Sr5", "space_group": "P-1", "property": "orbital make-up of the electronic states", "method": {"name": "r²SCAN+rVV10, with Löwdin's projections of the states", "program": "our DFT code", "known_error": "In our tests on 61 crystals, our DFT code and VASP agreed within 0.05 eV on a centre and 1 point on a share nine times in ten, but another choice of orbitals often changes a share by 10 to 60% of itself, and typically moves a centre by 0.1 eV, or by 0.3 for an early metal's d and 0.7 for a metal's p."}, "notes": ["Our DFT code projects the states on free atoms' orbitals, made orthogonal by Löwdin's method, and our own script averages over energy, so counts and shares are approximate.", "A shell's centre is the mean energy of the middle 80% of its filled states, over all its element's atoms, and its marks are the means around their 10% and 90% points. Its count includes its share of the bonds, so a formally empty shell has one too.", "What a shell has below the lowest energy that is counted, as in the 2s bands of N, O and F, is left out, so its count can be short.", "Energies are from the valence-band top, and states are counted down to −12 eV. A shell may have gaps between its marks, so its centre is a mean and needn't be a level. Weight in a distant band can pull a mark far out, and the centre too.", "The shares of the highest filled and the lowest empty state are means over any states that are degenerate with them. Those within 0.3 eV can differ, since a flatter band nearby can outweigh that state.", "The rest of the states lies in shells that aren't named, such as most elements' outer s, or in no orbital, as between the atoms. Most metals' empty p shells aren't projected on, so their neighbours' counts and shares take in part of that weight.", "The empty d shell of Sr is projected on for the shares, and not for the counts.", "The d shell of Sr is wide enough to take in part of the neighbours' states, so its weight in the filled states can be too high.", "The remaining notes are on the crystal's structure and ground state.", "The gap in r²SCAN+rVV10 is typically 20 to 30% too narrow, by our tests."], "values": {"filled_shells": {"H 1s": {"electrons_per_atom": 0.7, "centre_eV": -5.25, "lower_mark_eV": -9.3, "upper_mark_eV": -2.0}, "C 2p": {"electrons_per_atom": 2.6, "centre_eV": -4.49, "lower_mark_eV": -9.2, "upper_mark_eV": -0.6}, "O 2p": {"electrons_per_atom": 4.8, "centre_eV": -2.75, "lower_mark_eV": -6.4, "upper_mark_eV": -0.4}}, "shares_within_0.3_eV_of_the_valence_band_top_percent": {"C 2p": 52, "O 2p": 44, "H 1s": 1, "Sr 4d": 1, "the rest": 1}, "shares_within_0.3_eV_of_the_conduction_band_bottom_percent": {"C 2p": 77, "O 2p": 16, "Sr 4d": 2, "the rest": 4}, "shares_of_the_highest_filled_state_percent": {"C 2p": 60, "O 2p": 39, "Sr 4d": 1, "the rest": 1}, "shares_of_the_lowest_empty_state_percent": {"C 2p": 78, "O 2p": 15, "Sr 4d": 2, "the rest": 5}}, "structure": {"cell": {"a": 6.954, "b": 10.148, "c": 12.322, "alpha": 91.33, "beta": 89.66, "gamma": 104.2}, "sites": [["Sr", "1a", 0, 0, 0], ["Sr", "2i", 0.1247, 0.3787, 0.1169], ["Sr", "2i", 0.4315, 0.7898, 0.0553], ["H", "2i", -0.0242, 0.1832, 0.6701], ["H", "2i", 0.0758, 0.3114, 0.4973], ["H", "2i", 0.1111, 0.8757, 0.6317], ["H", "2i", 0.1901, 0.1529, 0.3756], ["H", "2i", 0.2644, 0.8266, 0.4574], ["H", "2i", 0.3052, 0.5359, 0.5063], ["H", "2i", 0.3699, 0.6419, 0.3557], ["H", "2i", 0.4303, 0.641, 0.6842], ["H", "2i", 0.3846, 0.1855, 0.5471], ["C", "2i", 0.0724, 0.285, 0.6711], ["C", "2i", 0.0831, 0.2616, 0.8699], ["C", "2i", 0.1298, 0.3547, 0.5759], ["C", "2i", 0.1406, 0.344, 0.7714], ["C", "2i", 0.2594, 0.4827, 0.5807], ["C", "2i", 0.2649, 0.8706, 0.6285], ["C", "2i", 0.2681, 0.4745, 0.7765], ["C", "2i", 0.2797, 0.92, 0.8279], ["C", "2i", 0.2963, 0.5719, 0.2898], ["C", "2i", 0.31, 0.1015, 0.1758], ["C", "2i", 0.3273, 0.5507, 0.8817], ["C", "2i", 0.3288, 0.5417, 0.6803], ["C", "2i", 0.3508, 0.8426, 0.5315], ["C", "2i", 0.3418, 0.1439, 0.3763], ["C", "2i", 0.3757, 0.892, 0.7238], ["C", "2i", 0.4262, 0.1151, 0.2782], ["C", "2i", 0.4519, 0.1642, 0.4712], ["O", "2i", 0.0888, 0.8146, 0.1245], ["O", "2i", 0.1521, 0.1408, 0.1759], ["O", "2i", 0.1918, 0.5473, 0.9528], ["O", "2i", 0.1948, 0.457, 0.3138], ["O", "2i", 0.205, 0.8214, 0.8887], ["O", "2i", 0.2115, 0.2677, 0.9442], ["O", "2i", 0.2736, 0.0406, 0.848], ["O", "2i", 0.3235, 0.6153, 0.1938], ["O", "2i", 0.3738, 0.0515, 0.091], ["O", "2i", 0.5008, 0.6222, 0.8942]], "relaxed_in": "r²SCAN+rVV10", "starting_structure": "a measured one from the Crystallography Open Database"}, "ground_state": {"method": "r²SCAN+rVV10", "program": "our DFT code", "energy_above_hull_meV_per_atom": 165, "magnetic_order": "none"}, "run_times": {"this_property": ["Our DFT code, r²SCAN+rVV10 single point with density of states, 2 runs (77 atoms, 36 k-points, 270-point k-mesh for the density of states): 7.5 to 8.9 min each on 16 vCPUs (AMD EPYC).", "Of these, the runs added for the analysis of the shells (methods run: r²SCAN+rVV10) used 2.4 vCPU-hours.", "Of these, the runs added for the analysis of the band edges (methods run: r²SCAN+rVV10) used 2.0 vCPU-hours.", "A calculation may also rest on runs that weren't added for it."]}}